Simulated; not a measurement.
{"formula": "TiRuRhIr", "space_group": "Pmmm", "property": "electric field gradients and quadrupole couplings", "method": {"name": "r²SCAN", "program": "dft", "known_error": "These runs use's own PAW data, which differ from the ground state's."}, "notes": ["The gradients are for atoms at rest. Vzz is the tensor's principal value of largest size. A coupling is the size of eQVzz/h, for the isotope's tabulated quadrupole moment Q (Stone, IAEA, INDC(NDS)-0833, 2021).", "Spin–orbit coupling is left out, which can move the gradients at and beside Ir. In our tests it moved some heavy elements' by next to nothing, and Bi's in Bi₂Se₃ by over half."], "caution": "Some of these results are doubtful; see the notes after them.", "structure": {"cell": {"a": 3.811, "b": 3.831, "c": 3.856}, "sites": [["Ti", "1a", 0, 0, 0], ["Ru", "1g", 0, 0.5, 0.5], ["Rh", "1f", 0.5, 0.5, 0], ["Ir", "1d", 0.5, 0, 0.5]], "relaxed_in": "r²SCAN", "starting_structure": "a calculated one from the Alexandria database"}, "values": {"sites": {"Ti": {"Vzz_1e21_V_per_m2": -0.63, "asymmetry": 0.58, "isotope": "49Ti", "quadrupole_coupling_size_MHz": 3.79, "highest_NQR_line_MHz": 0.783}, "Ru": {"Vzz_1e21_V_per_m2": -0.54, "asymmetry": 0.47, "isotope": "101Ru", "quadrupole_coupling_size_MHz": 5.97, "highest_NQR_line_MHz": 1.72}, "Rh": {"Vzz_1e21_V_per_m2": -3.86, "asymmetry": 0.97}, "Ir": {"Vzz_1e21_V_per_m2": -6.42, "asymmetry": 0.86, "Vzz_axis": "along b", "isotope": "191Ir", "quadrupole_coupling_size_MHz": 127, "highest_NQR_line_MHz": 70.7}}}, "ground_state": {"method": "r²SCAN", "program": "dft", "energy_above_hull_meV_per_atom": 65, "magnetic_order": "none"}, "notes_on_the_results": {"notes": ["By Löwdin's projections in the DFT code, Ir's d orbitals hold 7.91 electrons, and dxy + dx²−y² − (dxz + dyz)/2 − dz² is +0.08, with z along the axis of Vzz. These counts move charge from anions to cations, so they compare only between sites with like neighbours, and to about 0.03 electron. A positive imbalance makes Vzz more positive, but uneven p orbitals, which aren't counted, often outweigh it.", "The gradient at Ir is less sure than the known error says.", "At Ti, Ru and Rh, a coarser mesh of k-points may change the gradient by up to a quarter, or by 0.04 × 10²¹ V/m² where it is small.", "Where the asymmetry is near 1, Vzz's sign and axis say little."]}, "run_times": {"this_property": ["r²SCAN single point with electric field gradients (4 atoms, 17,640 k-points): 2.7 min on 4 vCPUs (Intel Xeon).", "r²SCAN single point with electric field gradients on a coarser k-mesh as a check (4 atoms, 6,750 k-points): 1.9 min on 4 vCPUs (Intel Xeon).", "r²SCAN single point (4 atoms, 3,718 k-points): 33 s on 4 vCPUs (AMD EPYC).", "Together these used 21 vCPU-minutes."]}}